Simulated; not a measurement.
{"formula": "CdSnAs2", "space_group": "I-42d", "property": "point defect", "of": {"defect": "C on As's site"}, "method": {"name": "r²SCAN+rVV10 supercell at one k-point, searched from several starting structures in PBEsol, corrected for its size, and set against HSE06's band edges, with the energies of the states that are stable or nearly so from a larger supercell of 96 atoms", "program": "VASP 6.6.1, with our DFT code for the band edges and the permittivity, and pydefect 0.10.1 for the correction", "known_error": "Twenty-four acceptors' levels were 0.26 eV from measured ones on average, and mostly too deep; formation energies were 0.5 eV off for Schottky and Frenkel pairs, nearly all in halides, and a like calculation of neutral oxygen vacancies was 0.8 eV off; those tests had no larger supercell and no host whose gap r²SCAN closes."}, "notes": ["The values leave out spin–orbit coupling."], "caution": "Some of these results are doubtful; see the notes after them.", "structure": {"cell": {"a": 6.116, "c": 11.964}, "sites": [["Cd", "4a", 0, 0, 0], ["Sn", "4b", 0, 0, 0.5], ["As", "8d", 0.2541, 0.25, 0.125]], "relaxed_in": "r²SCAN+rVV10", "starting_structure": "a calculated one from the Materials Project"}, "values": {"host_band_gap_eV": 0.27, "stable_charges": [0, -1], "transition_levels": [{"charges": "0/-1", "above_valence_band_eV": 0.02, "below_conduction_band_eV": 0.25, "kind": "shallow acceptor"}], "formation_energy_with_fermi_level_at_valence_band_top_eV": {"0": 3.0, "-1": 3.02}, "formation_energy_with_fermi_level_in_mid_gap_eV": 2.89, "growth_for_these_energies": {"favours_the_defect": "most", "chemical_potentials_from_elements_at_0_K_eV": {"C": 0.0, "As": -0.35}, "in_equilibrium_with": ["elemental C", "elemental Sn", "solid Cd₃As₂ from the Materials Project"]}}, "ground_state": {"method": "r²SCAN+rVV10", "program": "our DFT code", "energy_above_hull_meV_per_atom": 0, "magnetic_order": "none"}, "notes_on_the_results": {"notes": ["Charges from +1 to −1 were calculated, in a supercell of 48 atoms whose images lie 11.4 Å apart. There, at one mean-value k-point, away from Γ, VASP relaxed 17 defect structures with PBEsol, and then, with r²SCAN+rVV10, the best at each charge that the defect held. A relaxation stops, often at its first step in the second functional, once it is predicted to gain under 4 meV more in the first or 8 meV in the second, and that gain is counted. One that runs out of steps may have up to 50 meV left. The size correction (after Kumagai and Oba) uses a static permittivity of 15.5 to 17.0 by axis, from our DFT code's perturbation theory with r²SCAN. That functional gives this crystal next to no gap, so the permittivity is a rough one, from a coarse k-mesh that avoids the points of high symmetry.", "Aligned by the mean electrostatic potential, HSE06's valence-band top lies 0.14 eV below r²SCAN+rVV10's, and its conduction-band bottom 0.12 eV above r²SCAN+rVV10's, whose gap is 0.02 eV with the supercell's settings. Since its bands meet or nearly do, r²SCAN+rVV10's edges needn't be the same states as HSE06's, so whatever rests on them is rough. Unless it is said below, a deep level stays put while those edges move, so its depth changes by that edge's shift.", "With r²SCAN+rVV10, VASP also relaxed the states that are stable or nearly so in a larger supercell, of 96 atoms whose images lie 14.3 Å apart, and corrected them likewise. That changed their energies by −0.04 eV at −1. The results include those changes, while the structures and any other state's energy are the first cell's. Counting from the valence-band top, the first cell alone gave (0/−1) shallow, about 0.019 eV from the valence-band top by a hydrogen-like model.", "The level (0/−1) is shallow: no deeper state of its hole was found by a search that began in PBEsol, and a hydrogen-like model with a calculated band mass of 0.36 free-electron masses binds it by roughly 0.019 eV.", "At a charge of −1, it has 2 Sn at 2.17 Å and 2 Cd at 2.26 Å, where As had 2 Sn at 2.61 Å and 2 Cd at 2.64 Å.", "With the Fermi level at the valence-band top, the formation energy is 4.12 eV at a charge of +1. By these runs that charge is never stable, and in a larger cell the defect may not keep it.", "With so narrow a gap in r²SCAN the bands are far from parabolic, so the band mass is rough, and so is a shallow level's depth. Only the nearest neighbours are listed, so longer bonds may be left out.", "The remaining notes are on the crystal's structure and ground state.", "The ground state's bands, in r²SCAN+rVV10, touch or overlap only slightly, and that functional can close a real gap."]}, "run_times": {"this_property": ["Our DFT code, r²SCAN single point, 2 runs (8 atoms): 5 s (75 k-points) and 12 s (432 k-points) on 4 vCPUs (AMD EPYC).", "Our DFT code, r²SCAN single point with band energies, 2 runs (8 atoms, 200 k-points): 11 s (bands at 112 k-points) and 23 s (bands at 301 k-points) on 16 vCPUs (Intel Xeon).", "Our DFT code, r²SCAN single point with band energies, 3 runs (8 atoms): from 7 s (75 k-points, bands at 4 k-points) to 15 s (200 k-points, bands at 15 k-points) on 4 vCPUs (AMD EPYC), summing to 31 s.", "Our DFT code, HSE06 single point (8 atoms, 75 k-points): 20 s on 16 vCPUs (AMD EPYC).", "Our DFT code, HSE06 single point with band energies, 3 runs (8 atoms, 75 k-points, bands at 3 k-points): 41 to 86 s each on 16 vCPUs, summing to 3.5 min.", "Our DFT code, r²SCAN DFPT permittivity and Born charges with their ground state (8 atoms, 32 k-points): 4.8 min on 4 vCPUs (AMD EPYC).", "Our DFT code, r²SCAN DFPT Γ-point phonons with their ground state (8 atoms, 32 k-points): 13 min on 4 vCPUs (AMD EPYC).", "pydefect, finite-size charge corrections, 16 runs: 2 to 3 s each on 4 vCPUs, summing to 36 s.", "Its runs, timed or not, include those on the perfect crystal, and any on an element, but not those behind its hull of competing phases."]}}